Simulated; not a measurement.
{"formula": "Mn3TiO6", "space_group": "P1", "property": "effective masses", "method": {"name": "r²SCAN+U without spin–orbit coupling or phonons, as the bare bands' conductivity masses, averaged over each edge's carriers at 300 K", "program": "The DFT code and BoltzTraP2 26.3.1"}, "notes": ["A carrier's mass is the harmonic mean over directions.", "The distance to the next band is the least at one k-point, among the states within 0.1 eV of the edge.", "A density-of-states mass is that of one band with both spins which would hold as many carriers.", "The moments are held in their order, which a real crystal may have lost at 300 K. Another order, even of nearly the same energy, can halve or double a heavy mass.", "These masses can depend strongly on the U, and with the same U two codes differed by a quarter in one of our tests. Real carriers in such a crystal may hop as small polarons, which are left out.", "Coordinates of k are in the reciprocal axes of the conventional cell.", "The remaining notes are on the crystal's structure and ground state.", "In our tests on oxides, the gap in r²SCAN with a U missed measured ones by 0.5 eV on average, and was about as often too wide as too narrow.", "r²SCAN+U can choose the wrong magnetic order, or give one to a crystal that really has none.", "With a U, an order of the d orbitals can distort a crystal far more than it really does."], "caution": "Some of these results are doubtful; see the notes after them.", "values": {"electron_mass_mₑ": 2.8, "electron_masses_by_direction_mₑ": {"at 21° from b": 1.7, "at 18° from a": 2.4, "at 12° from the normal to the ab plane": 14}, "electron_density_of_states_mass_mₑ": 2.8, "effective_density_of_conduction_states_at_300_K_per_cm3": 1.2e+20, "conduction_bottom_at": "zone-boundary point k = (0.5, −0.5, 0.5)", "distance_to_the_next_conduction_band_of_its_spin_eV": 0.21, "distance_to_the_conduction_bottom_of_the_other_spin_eV": 1.62, "hole_mass_mₑ": 4.0, "hole_masses_by_direction_mₑ": {"at 18° from [1−11]": 2.7, "at 6° from [10−1]": 3.5, "at 2° from [111]": 9.8}, "hole_density_of_states_mass_mₑ": 3.6, "effective_density_of_valence_states_at_300_K_per_cm3": 1.7e+20, "valence_top_at": "near k = (−0.14, 0.18, 0.05)", "distance_to_the_next_valence_band_of_its_spin_eV": 0.03, "distance_to_the_valence_top_of_the_other_spin_eV": 2.08}, "structure": {"cell": {"a": 6.001, "b": 6.006, "c": 6.075, "alpha": 93.05, "beta": 91.7, "gamma": 91.95}, "sites": [["Mn", "1a", 0, 0, 0], ["Mn", "1a", 0.1125, 0.1483, 0.5004], ["Mn", "1a", 0.2653, 0.6188, 0.8072], ["Mn", "1a", 0.4765, 0.3258, 0.1616], ["Mn", "1a", 0.5952, 0.8406, 0.2829], ["Mn", "1a", 0.7535, 0.5136, 0.6513], ["Ti", "1a", 0.0364, 0.5776, 0.2371], ["Ti", "1a", 0.5455, 0.0715, 0.7313], ["O", "1a", 0.1025, 0.2783, 0.1261], ["O", "1a", 0.144, 0.5069, 0.5248], ["O", "1a", 0.2282, 0.9957, 0.775], ["O", "1a", 0.3358, 0.6624, 0.117], ["O", "1a", 0.4132, 0.1157, 0.4198], ["O", "1a", 0.4971, 0.3969, 0.8115], ["O", "1a", 0.5959, 0.7785, 0.628], ["O", "1a", 0.6526, 0.0451, 0.0196], ["O", "1a", 0.739, 0.5097, 0.3112], ["O", "1a", 0.8365, 0.2064, 0.6467], ["O", "1a", 0.9594, 0.6761, 0.9139], ["O", "1a", 0.9754, 0.8925, 0.3035]], "relaxed_in": "r²SCAN+U (U = 1.7 eV on Mn and 1.4 eV on Ti)", "starting_structure": "a calculated one from the Alexandria database"}, "ground_state": {"method": "r²SCAN+U", "program": "dft", "energy_above_hull_meV_per_atom": 74, "magnetic_order": "ferromagnetic"}, "notes_on_the_results": {"notes": ["HSE06 puts the conduction bottom at zone-boundary point k = (0.5, −0.5, 0), so the electrons' masses may differ from these.", "The gap of these bands, 0.36 eV, is well under HSE06's, 1.40, but HSE06 can overstate the gaps of such compounds, so either may be the nearer.", "The real crystal may be a metal, without these band edges.", "The remaining notes are on the crystal's structure and ground state.", "The crystal's relaxation began in space group R-3 with 20 atoms in the primitive cell, and didn't keep that symmetry.", "The gap depends on the magnetic order: on the k-points of the final runs in r²SCAN+U, an order with opposed spins at +7.5 meV per Mn has a gap about 0.3 eV wider than the given order's."], "on_the_method": {"known_error": "We have no test on magnets or on bands as narrow as its holes', whose masses depend strongly on the functional and the U, and whose real carriers often hop as small polarons."}}, "run_times": {"this_property": ["r²SCAN+U single point with band energies, 6 runs (20 atoms, 180 k-points, spin-polarised): from 50 s (bands at 2 k-points) to 1.9 min (bands at 320 k-points) on 16 vCPUs (AMD EPYC), summing to 8.1 min.", "BoltzTraP2, band interpolation and Boltzmann transport (20 atoms, 6 bands, 640 irreducible k-points): 11 s on 4 vCPUs (AMD EPYC).", "Together these used 2.2 vCPU-hours."]}}